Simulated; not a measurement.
{"conductor": "Al (fcc)", "boundary": "Σ5 (210)[001] symmetric tilt boundary", "disorientation_deg": 36.9, "guest": "H", "series": ["The resistance that guests add to the Σ5 (210)[001] symmetric tilt boundary of Al (fcc)", "The resistance that H adds to conductors' grain boundaries"], "method": "Landauer transmission at zero bias between two semi-infinite perfect crystals, from plane-wave PAW DFT in our DFT code, in r²SCAN, PBEsol and LAK (the meta-GGA of Lebeda, Aschebrock and Kümmel), all on one structure. The junction's potential comes from a slab of 58 atoms, with about 15 Å or more of each crystal, k-points that span 38 Å or more, a Gaussian smearing of 0.1 eV and no search for lower electronic states. Each crystal's potential comes from a bulk run of its own. The plane waves fade out smoothly around 510 eV in r²SCAN, 480 eV in PBEsol and 570 eV in LAK. The conductance per area, G, is averaged over the electrons' energies at 300 K, with the atoms at rest, and is summed over 1,671 inequivalent k-points in r²SCAN, which the program refined. With G₁ and G₂ the perfect crystals' ballistic conductances, the specific resistance is 1/G − (1/G₁ + 1/G₂)/2, a formula that takes the arriving electrons' directions to be randomised. 1 fΩ m² is 10⁻¹⁵ Ω m². Those sizes and methods are of the cell with 5.61 guests per nm². The clean boundary has the same cutoffs, in its own repeat.", "structure_found_by": "The clean boundary is flat, ordered and at 0 K. 1,592 trials on interatomic potentials, ranked by the learned potential PET-MAD, proposed its forms. r²SCAN relaxed the best in a periodic bicrystal, whose boundaries are about 15 Å apart, and this is the lowest that ended soundly, or the simplest that ties with it. It was then set between two perfect crystals at r²SCAN's lattice, which were held at the offset of that bicrystal's grains, and r²SCAN relaxed the 21 Å between them again, in a slab with about 7 Å or more of each. At 1.12 guests per nm², a learned potential proposed the guest's sites, r²SCAN relaxed 6 of them, and the lowest sound one was taken. Each denser cell starts from that site in a smaller repeat, with no new search, so it needn't be the lowest form at its coverage, and whether it would form wasn't calculated. Every cell was relaxed as a bicrystal with guests at one of its two boundaries, whose grains could part and slide, and then between perfect crystals as the clean one was. The guests are an ordered array, and not a random one. The dilute guest had no moment over 0.1 μB, so no cell has spin.", "tests": "On 15 ordered grain boundaries in 11 conductors, 25 Å of each crystal in the slab changed the resistance by at most 0.5%. Relaxing a region about 10 Å thicker around each of those boundaries changed its resistance by at most 2%. As a second code, SIESTA with TBtrans repeated 200 of our smaller ordered boundaries in PBEsol, on the same structures and by the same formula. Of those, 95 had a guest, and 183 were drawn at random. It gave no result on 2 more. Our DFT code's whole resistance differed from SIESTA's by a median 1.3%, and by at most 20%. In seven null tests, in which the guest was the host's own atom in a shaken supercell, the resistance came within 1.5% of the clean boundary's, and our margin for a real change is twice that. Without the refined run, what the guests add in the main method moved by a median 0.2% of the clean boundary's resistance, and by at most 3%, in 51 cells of 19 cases. A null test at copper's coherent twin was then 3.6% off, so without that run the margin is 7% at a boundary that reflects under a tenth.", "lab_check": "We found no usable measurement of what a known amount of an impurity adds to a boundary's resistance. On elemental metals' clean boundaries this method missed its lab check, as in earlier studies, since real polycrystals resisted up to several times as much.", "the_dilute_site": {"about": "In r²SCAN, PBEsol and RPBE, on r²SCAN's structures, scaled to each method's lattice, at a fixed length and at 0 K. A negative energy favours the boundary over the guest's lowest site in the bulk. In 20 tests, twice the area moved such an energy by about 0.04 eV on average (3 to 6% of the mean size), and by 0.2 eV at most. The lab check above isn't of these energies.", "sort": "an added atom", "distance_from_the_boundary's_plane_A": 0.62, "segregation_energy_eV": {"r²SCAN": -0.36, "PBEsol": -0.29, "RPBE": -0.29}}, "by_coverage": [{"guests_per_nm2": 1.12, "guests'_spacing_along_their_rows_and_between_those_A": [8.9, 10.0], "doubts": ["Some of these results are doubtful; see the notes after them."], "results": {"r²SCAN": {"specific_resistance_fOhm_m2": 0.452, "conductance_per_fOhm_m2": 0.8621, "perfect_crystal's_ballistic_conductance_per_fOhm_m2": 1.41, "percent_of_channels_reflected": 39.0, "program's_estimate_of_the_k_sum's_error_in_the_conductance_percent": 0.8}, "PBEsol": {"specific_resistance_fOhm_m2": 0.398, "conductance_per_fOhm_m2": 0.9369, "perfect_crystal's_ballistic_conductance_per_fOhm_m2": 1.49, "percent_of_channels_reflected": 37.3, "program's_estimate_of_the_k_sum's_error_in_the_conductance_percent": 0.8}, "LAK": {"specific_resistance_fOhm_m2": 0.466, "conductance_per_fOhm_m2": 0.8411, "perfect_crystal's_ballistic_conductance_per_fOhm_m2": 1.38, "percent_of_channels_reflected": 39.2, "program's_estimate_of_the_k_sum's_error_in_the_conductance_percent": 0.7}}, "clean_boundary's_specific_resistance_fOhm_m2": {"r²SCAN": 0.437, "PBEsol": 0.386, "LAK": 0.45}, "added_resistance_fOhm_m2": {"r²SCAN": 0.015, "PBEsol": 0.012, "LAK": 0.017}, "added_as_percent_of_the_clean": {"r²SCAN": 4, "PBEsol": 3, "LAK": 4}, "agreement": "All 3 methods with a value have it raise the resistance, by 3% to 4%.", "in_r²SCAN": {"guest's_neighbours_within_1.25_times_its_shortest_bonds_A": {"Al": [1.77, 1.88, 1.94]}, "widening_over_the_clean_boundary_A": 0.04, "grains'_slide_from_the_start_A": 0.05, "largest_change_in_a_distance_under_3.5_A_from_the_start_A": 0.04, "guest's_Bader_charge_e": "left out, as the program doubted its basins"}, "notes_on_the_results": {"doubts": ["In r²SCAN and PBEsol and LAK this cell or the clean one lacks the second, refined self-consistent run, so their difference is less sure."]}}, {"guests_per_nm2": 2.8, "guests'_spacing_along_their_rows_and_between_those_A": [4.9, 7.3], "doubts": ["Some of these results are doubtful; see the notes after them."], "results": {"r²SCAN": {"specific_resistance_fOhm_m2": 0.485, "conductance_per_fOhm_m2": 0.8382, "perfect_crystal's_ballistic_conductance_per_fOhm_m2": 1.41, "percent_of_channels_reflected": 40.7, "program's_estimate_of_the_k_sum's_error_in_the_conductance_percent": 0.7}, "PBEsol": {"specific_resistance_fOhm_m2": 0.423, "conductance_per_fOhm_m2": 0.9151, "perfect_crystal's_ballistic_conductance_per_fOhm_m2": 1.49, "percent_of_channels_reflected": 38.7, "program's_estimate_of_the_k_sum's_error_in_the_conductance_percent": 0.7}, "LAK": {"specific_resistance_fOhm_m2": 0.503, "conductance_per_fOhm_m2": 0.8162, "perfect_crystal's_ballistic_conductance_per_fOhm_m2": 1.38, "percent_of_channels_reflected": 41.0, "program's_estimate_of_the_k_sum's_error_in_the_conductance_percent": 0.7}}, "clean_boundary's_specific_resistance_fOhm_m2": {"r²SCAN": 0.437, "PBEsol": 0.386, "LAK": 0.45}, "added_resistance_fOhm_m2": {"r²SCAN": 0.048, "PBEsol": 0.037, "LAK": 0.053}, "added_as_percent_of_the_clean": {"r²SCAN": 11, "PBEsol": 10, "LAK": 12}, "agreement": "All 3 methods with a value have it raise the resistance, by 10% to 12%.", "in_r²SCAN": {"guest's_neighbours_within_1.25_times_its_shortest_bonds_A": {"Al": [1.79, 1.89, 1.92]}, "widening_over_the_clean_boundary_A": 0.11, "grains'_slide_from_the_start_A": 0.31, "largest_change_in_a_distance_under_3.5_A_from_the_start_A": 0.25, "guest's_Bader_charge_e": "left out, as the program doubted its basins"}, "notes_on_the_results": {"doubts": ["In r²SCAN and PBEsol and LAK this cell or the clean one lacks the second, refined self-consistent run, so their difference is less sure."]}}, {"guests_per_nm2": 5.61, "guests'_spacing_along_their_rows_and_between_those_A": [4.0, 4.5], "doubts": ["Some of these results are doubtful; see the notes after them."], "results": {"r²SCAN": {"specific_resistance_fOhm_m2": 0.574, "conductance_per_fOhm_m2": 0.7797, "perfect_crystal's_ballistic_conductance_per_fOhm_m2": 1.41, "percent_of_channels_reflected": 44.8, "program's_estimate_of_the_k_sum's_error_in_the_conductance_percent": 0.7}, "PBEsol": {"specific_resistance_fOhm_m2": 0.489, "conductance_per_fOhm_m2": 0.8631, "perfect_crystal's_ballistic_conductance_per_fOhm_m2": 1.49, "percent_of_channels_reflected": 42.2, "program's_estimate_of_the_k_sum's_error_in_the_conductance_percent": 0.6}, "LAK": {"specific_resistance_fOhm_m2": 0.603, "conductance_per_fOhm_m2": 0.755, "perfect_crystal's_ballistic_conductance_per_fOhm_m2": 1.39, "percent_of_channels_reflected": 45.5, "program's_estimate_of_the_k_sum's_error_in_the_conductance_percent": 0.7}}, "clean_boundary's_specific_resistance_fOhm_m2": {"r²SCAN": 0.437, "PBEsol": 0.386, "LAK": 0.45}, "added_resistance_fOhm_m2": {"r²SCAN": 0.138, "PBEsol": 0.103, "LAK": 0.153}, "added_as_percent_of_the_clean": {"r²SCAN": 31, "PBEsol": 27, "LAK": 34}, "agreement": "All 3 methods with a value have it raise the resistance, by 27% to 34%.", "in_r²SCAN": {"guest's_neighbours_within_1.25_times_its_shortest_bonds_A": {"Al": [1.8, 1.8, 2.14]}, "widening_over_the_clean_boundary_A": 0.25, "grains'_slide_from_the_start_A": 1.51, "largest_change_in_a_distance_under_3.5_A_from_the_start_A": 1.32, "guest's_Bader_charge_e": "left out, as the program doubted its basins"}, "notes_on_the_results": {"doubts": ["From its start at the searched site the grains slid by 1.5 Å, and neighbours' distances changed by up to 1.3 Å. So the boundary has changed its form, and the added resistance includes that.", "In r²SCAN and PBEsol and LAK this cell or the clean one lacks the second, refined self-consistent run, so their difference is less sure."]}}], "the_boundary": {"about": "In r²SCAN, for the clean boundary in the periodic bicrystal. A bond joins atoms within 3.41 Å. An atom is disturbed if its neighbours lie, as a root mean square, over a tenth of the shortest bond from their places in either grain.", "lattice_constants_A": [3.995, 3.995, 3.995], "energy_J_m2": 0.65, "excess_volume_A3_per_A2": 0.49, "repeat's_area_A2": 17.8, "the_boundary's_plane_is": "a mirror", "disturbed_atoms_per_nm2": 28.0, "net_bonds_missing_per_nm2": 16.8, "shortest_distances_A": {"bicrystal": {"Al–Al": 2.54}, "bulk": {"Al–Al": 2.82}}}, "structure_at_5.61_guests_per_nm2": {"guest's_place_among_the_atoms_between_counted_from_0": 11, "repeat_in_the_plane_A": [[3.9947, 0.0, 0.0], [-1.9973, 4.4662, 0.0]], "lower_crystal": {"fills_the_heights_below_A": 4.298, "vectors_A": [[-3.9947, 0.0, 0.0], [-1.9973, -4.4662, 0.0], [-1.9973, -1.7865, 0.8932]], "atoms_A": [["Al", -0.041, -0.015, 7.424]]}, "atoms_between_A": [["Al", -0.049, 0.871, 4.759], ["Al", -0.053, 3.545, 5.654], ["Al", 1.939, 1.753, 6.54], ["Al", 1.931, 4.431, 7.437], ["Al", -0.07, 2.641, 8.336], ["Al", 1.918, 0.859, 9.241], ["Al", 1.92, 3.541, 10.114], ["Al", -0.093, 1.751, 11.028], ["Al", -0.11, 4.427, 11.938], ["Al", 1.872, 2.636, 12.788], ["Al", -0.158, 0.831, 13.785], ["H", 0.963, 2.15, 14.261], ["Al", 2.567, 3.051, 15.353], ["Al", 2.559, 0.379, 16.202], ["Al", 0.577, 2.173, 17.119], ["Al", -1.436, 3.964, 18.02], ["Al", 2.553, 1.264, 18.917], ["Al", 0.553, 3.047, 19.81], ["Al", 0.549, 0.364, 20.703], ["Al", 2.541, 2.158, 21.597], ["Al", 0.541, 3.944, 22.504], ["Al", 0.537, 1.27, 23.399], ["Al", 2.531, 3.065, 24.284], ["Al", 2.527, 0.387, 25.178]], "upper_crystal": {"fills_the_heights_above_A": 25.636, "vectors_A": [[3.9947, 0.0, 0.0], [1.9973, 4.4662, 0.0], [1.9973, 1.7865, 0.8932]], "atoms_A": [["Al", -1.475, -0.496, 22.51]]}}, "run_times": ["r²SCAN relaxation between two leads, in our DFT code, 2 runs (39 to 40 atoms): 9 to 32 s each on 16 vCPUs (AMD EPYC).", "r²SCAN relaxation of a bicrystal and its third vector, in our DFT code (161 atoms): 66 s on 32 vCPUs (AMD EPYC 9755).", "r²SCAN relaxation of a bicrystal and its third vector, in our DFT code (160 atoms): 11 s on one H100.", "r²SCAN relaxation between two leads, in our DFT code, 2 runs (79 to 196 atoms): 44 to 142 s each on 32 vCPUs (AMD EPYC 9755).", "r²SCAN transmission in our DFT code, 2 runs (115 to 286 atoms): 923 to 19,672 s each on 32 vCPUs (AMD EPYC, AMD EPYC 9755).", "PBEsol transmission in our DFT code (286 atoms): 279 s on one H100.", "LAK transmission in our DFT code, 2 runs (115 to 286 atoms): 932 to 16,896 s each on 32 vCPUs (AMD EPYC).", "r²SCAN transmission in our DFT code, 2 runs (57 to 58 atoms): 355 to 540 s each on 16 vCPUs (AMD EPYC, Intel Xeon).", "PBEsol transmission in our DFT code, 2 runs (57 to 58 atoms): 297 to 482 s each on 16 vCPUs (AMD EPYC).", "LAK transmission in our DFT code, 2 runs (57 to 58 atoms): 260 to 824 s each on 16 vCPUs (AMD EPYC, AMD EPYC 9R45).", "r²SCAN relaxation of a bicrystal and its third vector, in our DFT code, 4 runs (32 to 65 atoms): 15 to 82 s each on 16 vCPUs (AMD EPYC, Intel Xeon).", "PBEsol transmission in our DFT code (115 atoms): 1,371 s on 32 vCPUs (Intel Xeon)."]}